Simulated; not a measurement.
{"formula": "Ba12Sr6Mg", "space_group": "R-3", "property": "Bader charges", "method": {"name": "r²SCAN, with Bader's analysis of the density", "program": "our DFT code", "known_error": "In our tests on over 100 crystals, our DFT code's and VASP's mean charges of an element differed by 0.01 e in the median, and by about 0.3 e at most, in perchlorates, where our DFT code's match a calculation with all the electrons."}, "notes": ["Sites are numbered by element in the order of the structure's list, and are given only where an element's atoms differ by 0.05 e or more.", "A Bader charge is not an oxidation state: in a salt it's usually smaller, and in an alloy it also counts how the atoms share the space.", "Our own script averages the atoms' charges, and gives any maximum of the density on a bond between two like atoms of a non-metal or metalloid to those atoms."], "caution": "Some of these results are doubtful; see the notes after them.", "structure": {"cell": {"a": 15.015, "c": 18.278}, "sites": [["Ba", "18f", 0.041, 0.1826, 0.8139], ["Ba", "18f", 0.0641, 0.8531, 0.4099], ["Sr", "18f", 0.0436, 0.4458, 0.7041], ["Mg", "3a", 0, 0, 0]], "relaxed_in": "r²SCAN", "starting_structure": "a calculated one from the Alexandria database"}, "values": {"mean_charges_e": null}, "ground_state": {"method": "r²SCAN", "program": "our DFT code", "energy_above_hull_meV_per_atom": 51, "magnetic_order": "ferromagnetic", "kind_of_order_is_decided_in_this_method": false}, "notes_on_the_results": {"notes": ["A run for this analysis departs from the ground state's: a moment differs by 0.73 μB. So one of the two isn't converged, or they are in different states. For that reason its figures, which follow, don't count as the crystal's values.", "Bader charges, in e, as each element's mean: Ba +0.29, Sr −0.25 and Mg −1.92.", "Where an element's atoms differ, their charges by site are: Ba1 +0.23 and Ba2 +0.34.", "The atoms' regions have mean volumes, in Å³, of: Ba 60.5, Sr 65.2 and Mg 73.1.", "The remaining notes are on the crystal's structure and ground state.", "The magnetic order is undecided, since no other order was obtained on this structure. DFT often gives a metal weak moments that the real one lacks, so this one's may not be real.", "A distortion to a lower symmetry shifts atoms by up to 0.02 Å, which is averaged out in the structure that is given."]}, "run_times": {"this_property": ["Our DFT code, r²SCAN single point with Bader charges, with its SCF unconverged (19 atoms, 108 k-points, spin-polarised): 55 min on 16 vCPUs (Intel Xeon).", "Our DFT code, r²SCAN single point with Bader charges (19 atoms, 108 k-points, spin-polarised): 48 min on 32 vCPUs (Intel Xeon).", "Together these used 40 vCPU-hours."]}}